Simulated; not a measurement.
{"formula": "SrV4O9", "space_group": "P4/n", "property": "magnetic ground state among collinear orders", "method": {"name": "r²SCAN+U (U = 1 eV on V)", "program": "dft", "known_error": "On oxides and halides with a U in our tests, it told rightly whether a magnet has a net moment or is an antiferromagnet in 158 of 184, missed measured ordered moments by 0.3 μB on average, and gave an order to 10 of 11 that really have none."}, "notes": ["The moments are spins alone, and a site's is that within a sphere whose radius is about 0.4 of its atom's shortest bond.", "A label such as O2 counts that element's sites, in the structure's order.", "A U can give moments to a compound with one d electron that really has none, as it does the metal SrVO₃, and VO₂, whose ions really pair."], "caution": "Some of these results are doubtful; see the notes after them.", "structure": {"origin_choice": 2, "cell": {"a": 8.353, "c": 5.32}, "sites": [["Sr", "2c", 0.25, 0.25, 0.3542], ["V", "8g", 0.0374, 0.6588, 0.1208], ["O", "2a", 0.25, 0.75, 0], ["O", "8g", 0.0069, 0.6736, 0.4181], ["O", "8g", 0.042, 0.1426, 0.031]], "relaxed_in": "r²SCAN+U (U = 1 eV on V)", "starting_structure": "a measured one from the Crystallography Open Database"}, "values": {"magnetic_order": "antiferromagnetic", "kind_of_order_is_decided_in_this_method": true, "net_moment_μB_per_formula_unit": 0.0, "site_moments_μB": {"V": [0.7, -0.7], "O2": [0.1, -0.1]}, "list_of_orders": [{"order": "spins opposed in half of the V–V pairs at 3.02 Å, half at 3.03 Å, all at 3.87 Å and half at 4.88 Å", "energy_meV_per_magnetic_atom": -2.1}, {"order": "spins opposed in none of the V–V pairs at 3.02 Å, half at 3.03 Å, all at 3.87 Å and 2/3 at 4.88 Å", "energy_meV_per_magnetic_atom": -2.0}, {"order": "spins opposed in none of the V–V pairs at 3.02 Å, half at 3.03 Å, all at 3.87 Å and 1/3 at 4.88 Å", "energy_meV_per_magnetic_atom": -2.0}, {"order": "spins opposed in none of the V–V pairs at 3.02 Å, all at 3.03 Å, none at 3.87 Å and 1/3 at 4.88 Å", "energy_meV_per_magnetic_atom": -1.5}, {"order": "the ground state's order (spins opposed in none of the V–V pairs at 3.02 Å, all at 3.03 Å, none at 3.87 Å and 2/3 at 4.88 Å)", "energy_meV_per_magnetic_atom": -1.4}, {"order": "parallel spins", "energy_meV_per_magnetic_atom": 0}]}, "ground_state": {"method": "r²SCAN+U", "program": "dft", "energy_above_hull_meV_per_atom": 17}, "notes_on_the_results": {"notes": ["By their coarse meshes of k-points, the list's energies can be several meV off.", "Spins are opposed in 2/3 of the V–V pairs at 3.02 Å and in all at 3.56 Å. The spins form (110) layers 1.1 to 2.3 Å apart, two up and two down. The pairs that O bridges at over 140° are V–O–V at 3.86 Å (143°), all parallel.", "This is the lowest state found from 30 collinear starts. The list's distances and energies, per V, are from rougher runs with fewer k-points, on the structure relaxed from parallel spins. With the two compared states relaxed and with the full k-points, this state lies 2.5 meV per V below parallel spins. The order that is lowest in the list has no final run to set against this one, so the pattern of the opposed spins is in doubt. The list leaves out further states, from −1.4 up.", "The electrons with a U may settle in several states, and this is the lowest that a search found in this cell."]}}